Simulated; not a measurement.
{"step": "Mo((CH3)3CN)2(N(CH3)2)2* → Mo((CH3)3CN)2(N(CH3)2)* + N(CH3)2*", "covered_by": "O*, 13 in the cell, or 7.8 a nm²", "face": "Mo(321)", "about": "Part of a network of reactions for the thermal atomic layer deposition of Mo on itself. The slab was cut from the crystal at rev-vdW-DF2's lattice (a = 3.149 Å), and is 8.2 Å thick, with its lowest 45% of atoms held. It has narrow (110) terraces, between close-packed steps. In rev-vdW-DF2's tests of this slab with Cl, CO and an adatom, a finer k-mesh than the energies' moved an energy of adsorption by up to 0.02 eV (0.9%), a wider cell (where the site was the same) by 0.010 eV (0.5%), and more held layers by 0.007 eV (0.4%), where the percentages are of those energies' mean size.", "method": "Plane-wave PAW DFT in our DFT code. rev-vdW-DF2 made the structures and vibrations, from starts that learned potentials proposed, and r²SCAN+rVV10, optB88-vdW and RPBE are single points on those structures. optB88-vdW is close kin to rev-vdW-DF2, so their agreement shows little. RPBE has no dispersion, so it binds large fragments too weakly, to the slab and to each other. A star marks what is adsorbed. Energies are electronic, with no zero-point energy unless they say so. PET-MAD ran with D3 dispersion. The slab is Mo99, with its lowest 45 atoms held, in a cell of 1.67 nm² by 30 Å, with a dipole correction. Its k-mesh is 2×2 shifted for structures and 2×2 shifted for energies, which are extrapolated from a Gaussian smearing of 0.2 eV. Each energy had a search for lower electronic states. rev-vdW-DF2's also tested for a magnet, and the other methods have spin only where it found one. In a bond or a structure the slab's atoms are marked (s) and the layer's (l), and z is from the slab's highest atom under the layer alone. Atoms count as bonded within 1.22 times the sum of their covalent radii plus 0.1 Å, and hollows of different stacking aren't told apart. Wavenumbers are with the slab held still, so by the reduced mass the stretch of a bond to one of its atoms is too low, by up to about half where that atom is much the lighter. The layer is held still too, so the stretch of a heavy atom's bond to one of its light atoms can be several times too low. The layer's copies are spectators, and whatever the equation names is added to them. Every structure has that same count, which stay whole on the slab but are arranged anew, and its energy is taken against the layer alone, as its own search arranged it, which needn't be the lowest way. What is added can squeeze the spectators into the rest of a small cell, which can cost more than on a wide face at this coverage. Only a metal atom that is added, bare or in a complex, may bond to spectators, and not if one of its ligands is their like. Any other bond to one counts as another species, and so as another step. Whether such a layer would form, or last at a process's temperature, isn't tested here. Each reactant and product is at its lowest found, in a cell of its own with the whole layer. But Mo((CH3)3CN)2(N(CH3)2)2* was sought by landing the free molecule, so a lower form may lie behind a barrier. A path may pass through such a form, and the values still count from the given one.", "the_layer_alone_in_rev-vdW-DF2": {"copies_by_their_bonds": {"O to 3 Mo": 13}}, "search": "The learned potential PET-MAD began 18 scans and 40 guesses with the bonds half made, tried tops in 64 further arrangements of the spectators, and refined the lowest. Another search began from a low pose of Mo((CH3)3CN)2(N(CH3)2)2* that DFT had relaxed. DFT tried only the lowest few paths, and a lower one may exist. Moves between sites, of the spectators too, are taken to be faster than the step.", "known_errors": ["Against 15 barriers of small molecules on Ru, Rh, Ir and NiAl, derived from measurements (three are those of functionals that match molecular beams, one of them RPBE), the mean absolute error was 0.41 eV (46% of the mean size) in rev-vdW-DF2, 0.50 (55%) in r²SCAN+rVV10, 0.35 (39%) in optB88-vdW and 0.16 (18%) in RPBE. On average rev-vdW-DF2 put the 7 from the gas 0.56 eV (77%) too low, the 5 splittings on the surface 0.29 eV (31%) too low and the 3 recombinations 0.28 eV (22%) too high. In rev-vdW-DF2, 29 differences between them of over 0.2 eV (0.87 on average) were 58% off, and 86% had the right sign. So rev-vdW-DF2 missed our pass mark (0.2 eV and 25%, with differences under 50% off and 85% right in sign). RPBE met it. Trends between faces are barely tested. No measured case had a halogen, a precursor or a large ligand, or was on Mo or a silicide.", "In all 26 whole reactions that were checked against tabulated enthalpies (of metal halides, carbonyls and RuO₄), all four methods put the way from the gaseous precursor to the film too far uphill, by a mean 1.6 to 1.9 eV a molecule (47% to 57% of the mean size). Their spread doesn't show this error, and how it's shared among the steps is unknown.", "That check is of clean faces. Among spectators only two values were checked, water's binding among O on Ru and CO's barrier to burning among O on Rh (with 0.44 of a layer, against the measured 0.5), and the mean absolute error was 0.18 eV (20% of the mean size) in rev-vdW-DF2, 0.33 (37%) in r²SCAN+rVV10, 0.18 (21%) in optB88-vdW and 0.27 (30%) in RPBE. These are too few for a pass.", "A lower arrangement may exist. A fragment that is no step's reactant has seldom had such a start.", "Of 161 random states and tops on covered faces, a search twice as long from another seed found one lower by over 0.1 eV for 29 (18%), by 1.12 eV at most, and only a higher one for 25. It found one for 1 of the 2 that had none.", "In 14 random cases with no spin in the narrower cells, VASP's r²SCAN+rVV10 gave the saddles' heights over their two ends within 0.008 eV of this program's on average (1.0% of their mean size), and 0.04 eV at worst."], "outcome": "The top is a saddle that was converged on DFT's forces, with a negative curvature along its mode. DFT relaxations from its two sides gave the structures before and after it. Those could stop at 0.05 eV/Å, so either may be a shelf and no true minimum.", "top_above_the_reactants_eV": {"covered": {"rev-vdW-DF2": 0.56, "r²SCAN+rVV10": 0.59, "optB88-vdW": 0.58, "RPBE": 0.54, "range": "0.05 eV, 9% of their mean size (0.03 eV without RPBE)"}}, "top_above_the_free_molecule_eV": {"covered": {"rev-vdW-DF2": -2.07, "r²SCAN+rVV10": -2.67, "optB88-vdW": -2.38, "RPBE": 2.08, "range": "4.75 eV, 207% of their mean size (0.60 eV without RPBE)", "signs": "differ, but only by RPBE's"}}, "entrance": "PET-MAD pressed the molecule through the layer onto the slab and lifted it off in several ways, and DFT relaxed only the highest point of the lowest one or two, with the height of its centre held and springs that keep its bonds from stretching far, which can raise it. A point whose layer then moved by over 0.8 Å is passed over, so the easiest way in may be lower. It lay 2.9 Å from the slab, and at -0.58 eV against the free molecule in rev-vdW-DF2. So no clear barrier over the gas was seen, but the potential may hide one further in.", "rates": {"about": "By transition-state theory, at kT/h over the highest in free energy of the top and the two sides, with no tunnelling, diffusion or count of equivalent paths. Where two fragments meet, a constant is per site, and is to be multiplied by both coverages. The adsorbate's atoms vibrate harmonically on a rigid slab, with imaginary modes and those under 50 cm⁻¹ raised to that, which understates the entropy of what is loosely bound. They leave out the layer's own vibrations and the entropy of its arrangements. The products apart have no energy here, so no rise to them is counted.", "°C": [200, 300, 400], "forward": {"rev-vdW-DF2_zero_point_change_to_the_top_eV": -0.01, "rev-vdW-DF2_prefactor_over_the_top_at_300_°C_per_s": "1.1e+13", "log10_rate_constant_per_s": {"rev-vdW-DF2": [7.2, 8.2, 9.0], "r²SCAN+rVV10": [6.9, 8.0, 8.8], "optB88-vdW": [6.9, 8.0, 8.8], "RPBE": [7.4, 8.4, 9.1], "range": [0.5, 0.4, 0.3], "range_without_RPBE": [0.3, 0.2, 0.2]}}, "from_the_gas": {"about": "Of an ideal gas that is trapped at every collision, and then either leaves or takes this step, on 15 sites a nm². It assumes a free way to where the path begins, which may be a ready hole in the layer, so the real chance may be orders of magnitude lower.", "collisions_per_site_and_s_at_10_Pa": [4500.0, 4100.0, 3700.0], "log10_chance_per_collision_if_the_way_in_is_free": {"rev-vdW-DF2": [0.0, 0.0, 0.0], "r²SCAN+rVV10": [0.0, 0.0, 0.0], "optB88-vdW": [0.0, 0.0, 0.0], "RPBE": [-33.3, -29.3, -26.5], "range": [33.3, 29.3, 26.5], "range_without_RPBE": [0.0, 0.0, 0.0]}}}, "in_rev-vdW-DF2": {"apart": {"Mo((CH3)3CN)2(N(CH3)2)2*": "Mo to 4 Mo; N to 2 Mo (×2); N to 1 Mo"}, "along_the_path": {"before": {"eV_against_the_top_on_the_structures_mesh": -0.63, "parting_Mo1–N34_Å": 2.21, "bonded": "Mo to 4 Mo; N to 2 Mo (×2); N to 1 Mo"}, "top": {"eV_against_the_top_on_the_structures_mesh": 0.0, "parting_Mo1–N34_Å": 2.89, "bonded": "Mo to 4 Mo; N to 2 Mo (×3)"}, "after": {"eV_against_the_top_on_the_structures_mesh": -0.13, "parting_Mo1–N34_Å": 3.44, "bonded": "Mo to 4 Mo; N to 2 Mo (×3)"}}, "at_the_top": {"bonds_to_the_slab_Å": {"Mo1–Mo(s)": [2.5, 2.78, 2.89, 3.29], "N15–Mo(s)": [2.06, 2.24], "N29–Mo(s)": [2.01, 2.19], "N34–Mo(s)": [2.23, 2.56]}, "own_bonds_Å": {"C2–C6": 1.53, "C6–C7": 1.54, "C6–C11": 1.54, "Mo1–N15": 2.07, "C6–N15": 1.52, "C16–C20": 1.54, "C20–C21": 1.54, "C20–C25": 1.54, "Mo1–N29": 2.13, "C20–N29": 1.51, "C30–N34": 1.47, "N34–C35": 1.47, "Mo1–N43": 1.97, "C39–N43": 1.45, "N43–C44": 1.46}, "bader_charge_e": -1.31, "bader_charges_e": {"Mo1": 1.15, "C2": 0.02, "C6": 0.31, "C7": 0.01, "C11": -0.01, "N15": -1.14, "C16": 0.03, "C20": 0.32, "C21": -0.03, "C25": 0.02, "N29": -1.18, "C30": 0.29, "N34": -1.1, "C35": 0.32, "C39": 0.34, "N43": -1.05, "C44": 0.31}, "work_function_eV": {"the_layer_alone": 4.84, "with_it": 3.93}, "wavenumbers_cm-1": "147i 58 66 71 81 88 98 117 122 126 137 140 154 161 170 187 198 201 209 213 222 224 235 239 254 258 261 271 275 286 296 306 312 327 331 359 364 374 391 408 418 486 488 502 505 523 534 592 632 748 760 835 864 886 888 893 899 904 911 912 932 990 993 995 998 1002 1022 1044 1059 1093 1095 1102 1133 1134 1140 1178 1186 1187 1188 1201 1222 1333 1338 1342 1346 1364 1368 1371 1374 1383 1391 1393 1397 1402 1406 1409 1410 1412 1414 1417 1419 1427 1430 1436 1437 1438 1445 1448 1454 1460 1469 2819 2864 2868 2872 2875 2889 2916 2917 2920 2943 2944 2949 2952 2953 2955 2960 2964 2965 2985 2987 3001 3016 3024 3026 3029 3043 3048 3052 3080 3092", "to_the_nearest_spectators_Å": ["H33–O(l) 2.26", "H8–O(l) 2.29", "H17–O(l) 2.43"], "structure_Å": "Mo1 0.00 0.00 1.73; C2 0.57 2.41 4.22; H3 0.67 1.34 4.46; H4 -0.48 2.69 4.21; H5 1.06 2.98 5.03; C6 1.29 2.72 2.91; C7 2.79 2.45 3.15; H8 3.40 2.56 2.24; H9 3.18 3.15 3.90; H10 2.94 1.42 3.52; C11 1.10 4.21 2.54; H12 0.06 4.45 2.29; H13 1.43 4.86 3.36; H14 1.72 4.50 1.66; N15 0.86 1.88 1.72; C16 -2.60 3.07 2.78; H17 -3.10 3.54 1.93; H18 -3.04 3.48 3.70; H19 -1.55 3.36 2.74; C20 -2.79 1.55 2.74; C21 -4.28 1.32 2.42; H22 -4.90 1.88 3.14; H23 -4.59 0.26 2.50; H24 -4.54 1.71 1.42; C25 -2.50 0.89 4.11; H26 -1.43 0.81 4.31; H27 -2.95 -0.11 4.16; H28 -2.95 1.50 4.91; N29 -1.91 0.94 1.67; C30 -0.88 -3.56 1.81; H31 -0.62 -3.42 2.88; H32 -1.52 -4.46 1.75; H33 0.05 -3.71 1.27; N34 -1.58 -2.38 1.29; C35 -2.59 -2.06 2.31; H36 -3.23 -1.21 2.03; H37 -3.26 -2.92 2.48; H38 -2.10 -1.82 3.28; C39 2.86 -1.06 2.71; H40 3.29 -0.49 1.88; H41 3.13 -2.13 2.57; H42 3.32 -0.73 3.66; N43 1.42 -0.91 2.75; C44 0.87 -1.51 3.96; H45 1.28 -1.03 4.86; H46 -0.23 -1.40 4.00; H47 1.10 -2.59 4.01; Mo(s) -0.86 -1.45 -0.61; Mo(s) 1.44 -0.28 -0.63; Mo(s) -2.81 0.19 0.04; Mo(s) -0.65 1.75 0.08; Mo(s) 1.86 2.60 0.07; Mo(s) -3.03 -2.79 -0.79; O(l) 2.19 -4.44 1.41; O(l) 4.96 2.30 0.59; O(l) -1.73 3.54 -0.08"}}, "notes": ["On the clean face's lowest proposed path DFT found no saddle, as it only falls towards the products, so there is no top to compare.", "In RPBE the reactant lies above the free molecule at this structure, so barriers and rates from that state mean little there."], "doubts": ["Some of these results are doubtful; see the notes after them."], "notes_on_the_results": {"doubts": ["On PET-MAD 8 of 56 starts of Mo((CH3)3CN)2(N(CH3)2)2* broke up, so it may split where it reaches the slab, as most of those starts put it in a ready hole in the layer. Its state is only the lowest that stayed whole.", "In rev-vdW-DF2 3 of 7 starts of Mo((CH3)3CN)2(N(CH3)2)2* on the clean face didn't stay as they were. The lowest of those became Mo((CH3)3CN)2(N(CH3)2)* + N(CH3)2*, 1.67 eV below the given state, which may be short-lived."]}, "run_times": ["a search for a fragment's layers with the learned potential PET-MAD (139 atoms): 3,742 s on 16 vCPUs (AMD EPYC).", "anneals by molecular dynamics, and relaxations with a learned potential, and not DFT (112 atoms): 107 s on one shared H100.", "relaxations with a learned potential, and not DFT (112 atoms): 1 s on one shared H100.", "rev-vdW-DF2 relaxation of a slab in our DFT code, 5 runs (112 atoms): 113 to 435 s each on 16 vCPUs (AMD EPYC, Intel Xeon).", "rev-vdW-DF2 single point on a slab in our DFT code, with a search for lower electronic states, 4 runs (112 to 159 atoms): 91 to 1,350 s each on 16 vCPUs (AMD EPYC, Intel Xeon).", "a search for a fragment's poses with the learned potential PET-MAD (146 atoms): 4,624 s on 16 vCPUs (Intel Xeon).", "a search for a step's saddles with the learned potential PET-MAD, 3 runs (146 to 159 atoms): 1,384 to 3,338 s each on 16 vCPUs (AMD EPYC).", "a search for a fragment's poses among spectators with the learned potential PET-MAD (159 atoms): 2,274 s on 16 vCPUs (AMD EPYC).", "rev-vdW-DF2 search for a saddle and its ends in our DFT code, with the learned potential PET-MAD choosing the steps, 2 runs (159 atoms): 2,602 to 5,221 s each on 16 vCPUs (AMD EPYC, Intel Xeon).", "r²SCAN+rVV10 single point on a slab in our DFT code, with a search for lower electronic states, 2 runs (112 to 159 atoms): 419 to 462 s each on 16 vCPUs (AMD EPYC, Intel Xeon).", "optB88-vdW single point on a slab in our DFT code, with a search for lower electronic states, 2 runs (112 to 159 atoms): 77 to 113 s each on 16 vCPUs (Intel Xeon).", "RPBE single point on a slab in our DFT code, with a search for lower electronic states, 2 runs (112 to 159 atoms): 65 to 201 s each on 16 vCPUs (AMD EPYC, Intel Xeon).", "rev-vdW-DF2 force constants of an adsorbate by finite differences in our DFT code, 8 runs (159 atoms): 1,610 to 3,379 s each on 16 vCPUs (AMD EPYC, Intel Xeon)."]}